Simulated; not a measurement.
{"formula": "CsBiCd2Br8", "space_group": "C2/m", "property": "Bader charges", "method": {"name": "r²SCAN+rVV10, with Bader's analysis of the density", "program": "our DFT code", "known_error": "In our tests on over 100 crystals, our DFT code's and VASP's mean charges of an element differed by 0.01 e in the median, and by about 0.3 e at most, in perchlorates, where our DFT code's match a calculation with all the electrons."}, "notes": ["Sites are numbered by element in the order of the structure's list, and are given only where an element's atoms differ by 0.05 e or more.", "A Bader charge is not an oxidation state: in a salt it's usually smaller, and in an alloy it also counts how the atoms share the space.", "Our own script averages the atoms' charges, and gives any maximum of the density on a bond between two like atoms of a non-metal or metalloid to those atoms.", "The values leave out spin–orbit coupling.", "The remaining notes are on the crystal's structure and ground state.", "Without spin–orbit coupling, the gap in r²SCAN+rVV10 of a compound of Pb, Bi or Po can be far wider than the real one, as it is in PbTe and Bi₂Te₃.", "With spin–orbit coupling a gap in r²SCAN+rVV10 is usually too narrow, so it needn't be nearer the real one than the gap without."], "structure": {"cell": {"a": 11.188, "b": 7.775, "c": 10.122, "beta": 102.12}, "sites": [["Cs", "2a", 0, 0, 0], ["Bi", "2c", 0, 0, 0.5], ["Cd", "4i", 0.3876, 0, 0.7216], ["Br", "4i", 0.2504, 0, 0.4779], ["Br", "4i", 0.3226, 0, 0.945], ["Br", "8j", 0.0512, 0.2499, 0.7131]], "relaxed_in": "r²SCAN+rVV10", "starting_structure": "a calculated one from the Alexandria database"}, "values": {"mean_charges_e": {"Cs": 0.88, "Bi": 1.53, "Cd": 1.03, "Br": -0.56}, "charges_of_unlike_sites_e": {"Br1": -0.52, "Br2": -0.59, "Br3": -0.56}, "mean_basin_volumes_Å3": {"Cs": 40.6, "Bi": 21.9, "Cd": 21.1, "Br": 39.0}}, "ground_state": {"method": "r²SCAN+rVV10", "program": "our DFT code", "energy_above_hull_meV_per_atom": 82, "magnetic_order": "none"}, "notes_on_the_results": {"notes": ["The basins leave out 3% of the cell, where the density is under 0.001 electrons per bohr³.", "The remaining notes are on the crystal's structure and ground state.", "The crystal's relaxation began in space group P-1 with 12 atoms in the primitive cell, and ended within 0.03 Å of the higher symmetry of space group C2/m."]}, "run_times": {"this_property": ["Our DFT code, r²SCAN+rVV10 single point with Bader charges (12 atoms, 100 k-points): 30 s on 16 vCPUs (Intel Xeon)."]}}